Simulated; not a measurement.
{"formula": "IrBiAs", "space_group": "P2_1/c", "property": "refractive index and optical absorption", "method": {"name": "r²SCAN by independent particles, moved to HSE06's gap, without excitons, local fields, phonons or spin–orbit coupling", "program": "dft", "known_error": "In our tests on 54 crystals with direct gaps over 1.2 eV, it missed the refractive index measured below the gap by 3% on average, while Abbe numbers were about a quarter too high, and absorption near the edge was often only half the measured."}, "notes": ["If p, d or f levels of Ir and Bi form a band edge, spin–orbit coupling mixes them, which can brighten a weak or forbidden transition, though not one that parity forbids, and can shrink the spread between polarisations.", "The onsets share the error of HSE06's gap. In our tests on nine compounds of Pd, Pt or Ir without moments, none an oxide, fluoride or chloride, HSE06 missed the measured gap by 0.3 eV on average, either way.", "Coordinates of k are in the reciprocal axes of the conventional cell.", "The remaining notes are on the crystal's structure and ground state.", "Without spin–orbit coupling, the gap in r²SCAN of a compound of Pb, Bi or Po can be far wider than the real one, as it is in PbTe and Bi₂Te₃."], "caution": "Some of these results are doubtful; see the notes after them.", "values": {"refractive_index_at_long_wavelengths": 5.15, "electronic_permittivity": 26.5, "refractive_index_at_589_nm": 4.66, "refractive_index_at_589_nm_by_polarisation": {"along b": 4.19, "at 44° from a": 4.78, "at 20° from c": 5.01}, "birefringence_at_long_wavelengths": 0.967, "birefringence_at_589_nm": 0.82, "abbe_number": null, "onset_of_direct_absorption_at_1_per_μm_eV": 0.64, "onset_above_band_gap_eV": 0.25, "onset_of_direct_absorption_at_10_per_μm_eV": 0.98, "direct_absorption_at_589_nm_per_μm": 42, "efficiency_of_an_ideal_solar_cell_0.5_μm_thick_by_direct_absorption_percent": 7.9}, "structure": {"cell": {"a": 6.546, "b": 6.465, "c": 6.573, "beta": 113.89}, "sites": [["Ir", "4e", 0.2051, 0.0162, 0.2018], ["Bi", "4e", 0.3464, 0.6293, 0.1345], ["As", "4e", 0.1484, 0.139, 0.8288]], "relaxed_in": "r²SCAN", "starting_structure": "a calculated one from the Alexandria database"}, "ground_state": {"method": "r²SCAN", "program": "dft", "energy_above_hull_meV_per_atom": 0, "magnetic_order": "none"}, "notes_on_the_results": {"notes": ["Every transition is moved up by 0.21 eV, which makes the least direct gap 0.60 eV, as in HSE06. The band gap in HSE06 is 0.38 eV, and without phonons nothing is absorbed between the two.", "The transition across r²SCAN's least direct gap, at a point near k = (0.58, 0.47, −0.42), is weak: its Kane energy 2|p|²/m is 0.26 eV, as a mean over polarisations. The first transition at that point whose mean Kane energy is 1 eV or more lies 0.31 eV higher.", "Some polarisation reaches 1 per μm at 0.62 eV, and at 0.71 eV all of them do, a spread of 0.08 eV. The first polarisation lies nearly perpendicular to the bc plane and the last at 10° from c, 89° apart.", "Up to 8 eV, the mean ε₂, smoothed, has a peak of 25 at 2.9 eV.", "Light of 589 nm lies above the direct gap, so the index there is the real part of a complex one, which we haven't tested and which can change fast with the wavelength. The mean index doesn't rise from 656 nm to 486, where it is 4.88 and 4.84, so it has no Abbe number.", "Sunlight (AM1.5G) offers 67.1 mA/cm² above the band gap of 0.38 eV, of which a film 500 nm thick on a mirror, with no reflection at its front, absorbs 61.3 by direct transitions. With only the radiative loss of a perfect absorber with that gap, a film's efficiency would be 7.9%.", "Spin–orbit coupling, which is left out, narrows the least direct gap by 0.13 eV, and may move the onsets by as much. A solar cell's efficiency could be far from this one."]}, "run_times": {"this_property": ["HSE06 single point with band energies, 4 runs (12 atoms, 64 k-points): from 51 s (bands at 4 k-points) to 82 s (bands at 16 k-points) on 16 vCPUs (AMD EPYC), summing to 4.8 min.", "r²SCAN single point with independent-particle optics, 2 runs (12 atoms, 150 k-points): 39 s (1 k-point for the optics, 36 empty bands) and 24 min (69 empty bands) on 4 vCPUs (AMD EPYC).", "Together these used 2.9 vCPU-hours."]}}